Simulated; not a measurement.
{"formula": "ScPtZn3", "space_group": "Pm-3m", "property": "Bader charges", "method": {"name": "r²SCAN, with Bader's analysis of the density", "program": "our DFT code", "known_error": "In our tests on over 100 crystals, our DFT code's and VASP's mean charges of an element differed by 0.01 e in the median, and by about 0.3 e at most, in perchlorates, where our DFT code's match a calculation with all the electrons."}, "notes": ["Sites are numbered by element in the order of the structure's list, and are given only where an element's atoms differ by 0.05 e or more.", "A Bader charge is not an oxidation state: in a salt it's usually smaller, and in an alloy it also counts how the atoms share the space.", "Our own script averages the atoms' charges, and gives any maximum of the density on a bond between two like atoms of a non-metal or metalloid to those atoms.", "Electrons between the atoms, as in an electride, count as an atom's unless the density has a maximum there.", "The values leave out spin–orbit coupling."], "structure": {"cell": {"a": 6.217}, "sites": [["Sc", "3c", 0, 0.5, 0.5], ["Pt", "3d", 0.5, 0, 0], ["Zn", "1b", 0.5, 0.5, 0.5], ["Zn", "8g", 0.2188, 0.2188, 0.2188]], "relaxed_in": "r²SCAN", "starting_structure": "a calculated one from the Alexandria database"}, "values": {"mean_charges_e": {"Sc": 1.57, "Pt": -1.5, "Zn": -0.02}, "charges_of_unlike_sites_e": {"Zn1": -0.61, "Zn2": 0.05}, "mean_basin_volumes_Å3": {"Sc": 11.2, "Pt": 22.7, "Zn": 15.4}}, "ground_state": {"method": "r²SCAN", "program": "our DFT code", "energy_above_hull_meV_per_atom": 17, "magnetic_order": "none"}, "run_times": {"this_property": ["Our DFT code, r²SCAN single point with Bader charges (15 atoms, 500 k-points): 37 s on 4 vCPUs (AMD EPYC)."]}}